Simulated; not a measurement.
{"formula": "YPt2Ge2", "space_group": "P4/nmm", "property": "Bader charges", "method": {"name": "r²SCAN, with Bader's analysis of the density", "program": "our DFT code", "known_error": "In our tests on over 100 crystals, our DFT code's and VASP's mean charges of an element differed by 0.01 e in the median, and by about 0.3 e at most, in perchlorates, where our DFT code's match a calculation with all the electrons."}, "notes": ["Sites are numbered by element in the order of the structure's list, and are given only where an element's atoms differ by 0.05 e or more.", "A Bader charge is not an oxidation state: in a salt it's usually smaller, and in an alloy it also counts how the atoms share the space.", "Our own script averages the atoms' charges, and gives any maximum of the density on a bond between two like atoms of a non-metal or metalloid to those atoms.", "Electrons between the atoms, as in an electride, count as an atom's unless the density has a maximum there.", "The values leave out spin–orbit coupling."], "values": {"mean_charges_e": {"Y": 1.82, "Pt": -1.22, "Ge": 0.3}, "charges_of_unlike_sites_e": {"Pt1": -0.98, "Pt2": -1.45}, "mean_basin_volumes_Å3": {"Y": 15.7, "Pt": 23.0, "Ge": 15.2}}, "structure": {"origin_choice": 2, "cell": {"a": 4.289, "c": 10.019}, "sites": [["Y", "2c", 0.25, 0.25, 0.2496], ["Pt", "2a", 0.75, 0.25, 0], ["Pt", "2c", 0.25, 0.25, 0.6258], ["Ge", "2b", 0.75, 0.25, 0.5], ["Ge", "2c", 0.25, 0.25, 0.8674]], "relaxed_in": "r²SCAN", "starting_structure": "a calculated one from the Open Quantum Materials Database"}, "ground_state": {"method": "r²SCAN", "program": "our DFT code", "energy_above_hull_meV_per_atom": 16, "magnetic_order": "none"}, "notes_on_the_results": {"notes": ["The remaining notes are on the crystal's structure and ground state.", "The crystal lies 16 meV per atom above another structure of this formula, one built by analogy with a form of LaPt₂Ge₂, in space group P2_1/c."]}, "run_times": {"this_property": ["Our DFT code, r²SCAN single point with Bader charges (10 atoms, 486 k-points): 24 s on 4 vCPUs (AMD EPYC)."]}}